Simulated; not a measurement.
{"formula": "MoFeCoNi", "space_group": "I-4m2", "property": "magnetocrystalline anisotropy and orbital moments", "method": {"name": "r²SCAN with spin–orbit coupling, in the projected form, by second variation, summed by tetrahedra", "program": "dft", "known_error": "On 20 ferromagnetic metals in our tests, given their measured structures and orders, it had the measured easy direction for 16 and the anisotropy constant within a factor of two for 10, but another order can reverse its sign. r²SCAN has no unique form for spins that can tilt. On 60 random magnets with small cells, in the DFT code but with smearing, older PAW data and coarser k-meshes, the spin–orbit part in its multicollinear form, which we trust less, differed from the projected form's by a median of 21%, and had the other sign for 6. In the projected form, second variation came within 10% of self-consistent runs for 56 of the 58 of those that had both."}, "notes": ["The anisotropy field is 2K/M, the magnetic hardness is √(K/μ₀M²), and the bound on the energy product is for a coercivity as large as that field.", "The anisotropy is for 0 K, and includes the dipolar energy. We haven't tested the orbital moments against measurements.", "The remaining notes are on the crystal's structure and ground state.", "r²SCAN puts the magnetic metals Cr, Fe and Co too low in energy beside many of their compounds, so one that has been made can seem unstable, most of all where that element is among its competing phases.", "r²SCAN can give a metal moments that are too large, or that the real one lacks, and can choose the wrong order."], "structure": {"cell": {"a": 3.642, "c": 7.187}, "sites": [["Mo", "2a", 0, 0, 0], ["Fe", "2b", 0, 0, 0.5], ["Co", "2c", 0, 0.5, 0.25], ["Ni", "2d", 0, 0.5, 0.75]], "relaxed_in": "r²SCAN", "starting_structure": "a calculated one from the Alexandria database"}, "values": {"anisotropy_constant_MJ_per_m3": 0.82, "anisotropy_energy_meV_per_magnetic_atom": 0.12, "easy_axis": "c", "direction_is_clear_of_the_k_point_error": true, "anisotropy_field_T": 2.9, "magnetic_hardness_parameter": 1.41, "bound_on_the_energy_product_kJ_per_m3": 104, "spin_magnetisation_T": 0.72, "orbital_moments_μB": {"spins along c": {"Mo": 0.019, "Fe": 0.055, "Co": 0.046, "Ni": 0.014}, "spins along a": {"Mo": 0.007, "Fe": 0.044, "Co": 0.047, "Ni": 0.015}}}, "ground_state": {"method": "r²SCAN", "program": "dft", "energy_above_hull_meV_per_atom": 205, "magnetic_order": "ferromagnetic"}, "notes_on_the_results": {"notes": ["Spin–orbit coupling is added to the collinear state by second variation. In r²SCAN the spin moments within atomic spheres are Mo −0.41, Fe 2.59, Co 1.18, Ni −0.11 μB. The magnetic atoms are taken to be those of Fe and Co.", "The easy axis is c. Spins at right angles to it, along a, cost 0.122 meV per magnetic atom more, so K = 0.82 MJ/m³, to within about 0.04 from the k-points and how they are summed.", "In meV per magnetic atom, the energy along a less that along c is made of +0.106 from spin–orbit coupling in second variation with smearing, +0.004 from removing the smearing and +0.012 from the dipolar fields between the atoms (without a sample's shape). Half the change in each element's spin–orbit energy is Mo +0.142, Fe +0.060, Co −0.014, Ni −0.076. That splits what two elements cause together equally between them, and would add up to the first part if second order were exact.", "Orbital moments are means over a site's atoms, projected on orthogonalised (Löwdin) atomic orbitals, in second variation, and positive where parallel to the atom's spin.", "The dipolar part is summed over the spin density of the run without spin–orbit coupling. It leaves out each atom's field on itself, taking an atom to be all the points that lie nearest to it.", "In its projected form, r²SCAN sees the spin density only along the direction that is being tested, so a tilt of the spins away from that direction has no exchange field.", "The finest k-mesh has 6,912 points. The directions' energies are summed on it by tetrahedra, which have no smearing but converge more slowly with the k-mesh. The density, the spin and orbital moments and the elements' shares have a Gaussian smearing of 0.1 eV. The PAW data and the cutoff, of 561 eV, are the defaults of the DFT code."]}, "run_times": {"this_property": ["r²SCAN single point (4 atoms, 864 k-points, spin-polarised): 21 s on 4 vCPUs (Intel Xeon).", "NumPy and SciPy, dipolar sum over the spin density: 3 s on 4 vCPUs (Intel Xeon).", "r²SCAN single point with force-theorem magnetic anisotropy, continued from the converged state (4 atoms, 864 k-points, 6,912-point k-mesh for the non-self-consistent bands, spin-polarised): 2.4 min on 4 vCPUs (Intel Xeon).", "Together these used 11 vCPU-minutes."]}}